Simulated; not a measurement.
{"formula": "CsK2(CO3)2", "space_group": "C2/m", "property": "plasma frequency and Fermi velocity", "method": {"name": "r²SCAN", "program": "The DFT code and BoltzTraP2 26.3.1", "known_error": "In our tests on 28 metals, its plasma frequencies missed the measured ones by 13% in the median and were mostly too high, most of all in the magnets Fe and FeSn, at 1.7 and 2.6 times the measured."}, "notes": ["BoltzTraP2 interpolated the bands from 1531 irreducible k-points. The sums over the Fermi surface are at 300 K, without spin–orbit coupling. The plasma frequency is Drude's, unscreened. All electrons are taken to have one mean free path λ, which isn't calculated. Correlations that make electrons heavier are left out.", "These are the figures of the magnetic order that is given, and can change much with that order.", "The remaining notes are on the crystal's structure and ground state.", "r²SCAN can give a metal moments that are too large, or that the real one lacks, and can choose the wrong order."], "caution": "The crystal's structure or ground state is in some doubt; see the notes after the results.", "structure": {"cell": {"a": 9.91, "b": 5.318, "c": 8.357, "beta": 113.1}, "sites": [["Cs", "2a", 0, 0, 0], ["K", "4i", 0.182, 0, 0.6204], ["C", "4i", 0.4713, 0, 0.2952], ["O", "4i", 0.3316, 0, 0.2204], ["O", "8j", 0.0425, 0.2922, 0.3319]], "relaxed_in": "r²SCAN", "starting_structure": "a calculated one from the Alexandria database"}, "values": {"plasma_frequency_eV": 0.69, "rms_fermi_velocity_1e5_m_per_s": 0.69, "resistivity_times_mean_free_path_1e-16_ohm_m2": 76.1, "lowest_plasma_frequency_eV": 0.23, "highest_plasma_frequency_eV": 1.08, "resistivity_times_mean_free_path_along_best_axis_1e-16_ohm_m2": 31.9, "resistivity_times_mean_free_path_along_worst_axis_1e-16_ohm_m2": 486, "spin_polarisation_of_current_percent": -100}, "ground_state": {"method": "r²SCAN", "program": "dft", "energy_above_hull_meV_per_atom": 39, "magnetic_order": "ferromagnetic", "kind_of_order_is_decided_in_this_method": false}, "notes_on_the_results": {"notes": ["The plasma frequency is 1.08 eV along b, 0.46 along a and 0.23 normal to the ab plane, with a root mean square of 0.69.", "The resistivity times λ is 31.9 × 10⁻¹⁶ Ω m² along b, 166 at 7° from a and 486 at 7° from the normal to the ab plane, with a harmonic mean of 76.1.", "The mean plasma frequency is 0.00 eV for the majority spin and 0.69 eV for the minority spin, which add in squares. In these sums the two spins have 0.00 and 0.71 states per eV and atom. With one relaxation time, the current's spin polarisation is 100%, in favour of the minority spin.", "The remaining notes are on the crystal's structure and ground state.", "The crystal's relaxation began in space group P-1 with 11 atoms in the primitive cell, and ended within 0.03 Å of the higher symmetry of space group C2/m.", "The magnetic order is undecided, since a rougher run with opposed spins, which are slight within the atomic spheres, ended near or below parallel spins and wasn't followed up.", "The ground state's Fermi level lies about 0.1 eV above a gap of about 0.5 eV, with 1 electron between them for every 11 atoms, and about 0.2 eV below a gap of about 4.0 eV, with 1 hole between them for every 11 atoms. The crystal's carriers and moments are those of holes in its anions' p bands. A functional without exact exchange spreads such holes too far, and so can a hybrid on the same symmetric structure. A real crystal would probably trap them, on single anions or in bonds between two, and not be a magnetic metal."]}, "run_times": {"this_property": ["r²SCAN single point with band energies, 6 runs (11 atoms, 480 k-points, spin-polarised): from 38 s (bands at 320 k-points) to 77 s (bands at 765 k-points) on 16 vCPUs (Intel Xeon), summing to 5.4 min.", "BoltzTraP2, band interpolation and Boltzmann transport, 3 runs (11 atoms, 2 bands): from 4 s (212 irreducible k-points) to 16 s (1,531 irreducible k-points) on 4 vCPUs (AMD EPYC), summing to 24 s.", "Together these used 88 vCPU-minutes."]}}